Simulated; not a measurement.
{"formula": "C9H18F3O3STe2", "space_group": "P-1", "property": "relaxed structure and formation energy", "method": {"name": "r²SCAN+rVV10", "program": "dft", "known_error": "On molecular and organic crystals with hydrogen in our tests, none with a Hubbard U, it put 14 formation energies 0.1 eV per atom below their measured enthalpies, and made volumes 5% too small, on average. Its competing phases and elements may have used any of our builds. Put on one zero, their energies agreed within 0.13 meV per atom in nine of ten, but about one magnetic run in fifty ended in another state."}, "notes": ["The values with spin–orbit coupling rest on a further run, with no atom moved. All the others leave it out.", "The hull is built from a list of measured and predicted phases of these elements, in the same method. Most of those were relaxed by a learned potential and then loosely by DFT, which in a few left the potential's cell as it was.", "The formation energy leaves out zero-point energy, which matters with so much hydrogen.", "The cohesive energy is relative to free atoms, and not to free molecules.", "An organic compound can lie far above the hull and still keep, since its bonds change only over high barriers.", "The groups are judged by their atoms' distances, and leave out bonds to metals.", "A label such as C1 counts that element's sites, in the structure's order.", "Our list of phases has no other structure of this formula, so none was compared."], "caution": "Some of these results are doubtful; see the notes after them.", "values": {"formation_energy_eV_per_atom": -0.461, "energy_above_hull_meV_per_atom": 188, "cohesive_energy_eV_per_atom": 4.09, "band_gap_eV": 1.6, "gap_is_direct": true, "least_direct_gap_eV": 1.6, "density_g_per_cm3": 2.33, "volume_Å3_per_atom": 10.26, "magnetic_order": "none", "formation_energy_with_spin_orbit_eV_per_atom": -0.46, "band_gap_with_spin_orbit_eV": 1.62, "least_direct_gap_with_spin_orbit_eV": 1.62, "covalent_groups_of_non_metals_per_formula_unit": {"CF3O3S": 1, "C8H18Te2": 1}, "dimensions_of_bonding": 0, "is_polar": false, "nearest_neighbours_Å": {"C–H": 1.09, "C–F": 1.34, "O–S": 1.45, "C–Te": 2.17}, "neighbours": {"C1": "3 F at 1.34 Å and 1 S at 1.85 Å", "C2, C3, C4 and C9": "3 H at 1.09 to 1.10 Å and 1 C at 1.52 to 1.53 Å", "C5 and C8": "2 H at 1.09 Å (109 to 110° apart), 1 C at 1.52 to 1.53 Å and 1 Te at 2.17 Å (C–C–Te 114 to 115°)", "C6 and C7": "1 H at 1.10 Å and 3 C at 1.52 to 1.53 Å", "H1, H2, H3, H4, H5, H6, H7, H8, H9, H10, H11, H12, H13, H14, H15, H16, H17 and H18": "1 C at 1.09 to 1.10 Å", "O1, O2 and O3": "1 S at 1.45 to 1.46 Å", "Te1 and Te2": "1 C at 2.17 Å and 1 Te at 2.67 Å (C–Te–Te 95 to 96°)", "S": "3 O (2 at 1.45 and 1 at 1.46 Å) and 1 C at 1.85 Å", "F1, F2 and F3": "1 C at 1.34 Å"}, "lowest_mixture_of_other_formulas": [{"formula": "(H3O)F", "space_group": "Pnma", "share_of_atoms": 0.417, "formation_energy_eV_per_atom": -1.363, "structure_is_from": "the Materials Project"}, {"formula": "CH4", "space_group": "I-43m", "share_of_atoms": 0.312, "formation_energy_eV_per_atom": -0.258, "structure_is_from": "the Materials Project"}, {"formula": "C", "share_of_atoms": 0.188}, {"formula": "Te", "share_of_atoms": 0.056}, {"formula": "S", "share_of_atoms": 0.028}], "energy_above_that_mixture_meV_per_atom": 188}, "structure": {"cell": {"a": 7.878, "b": 9.47, "c": 10.647, "alpha": 84.9, "beta": 88.17, "gamma": 69.09}, "sites": [["C", "2i", 0.0046, 0.3231, 0.3785], ["C", "2i", 0.203, 0.0385, 0.8884], ["C", "2i", 0.2533, 0.8941, 0.3191], ["C", "2i", 0.3068, 0.0361, 0.6643], ["C", "2i", 0.3608, 0.6157, 0.278], ["C", "2i", 0.3647, 0.978, 0.8009], ["C", "2i", 0.4101, 0.7423, 0.3272], ["C", "2i", 0.4466, 0.8051, 0.8079], ["C", "2i", 0.4743, 0.6953, 0.4637], ["H", "2i", 0.0987, 0.991, 0.8707], ["H", "2i", 0.1348, 0.8839, 0.37], ["H", "2i", 0.1431, 0.1618, 0.8722], ["H", "2i", 0.2117, 0.9375, 0.2219], ["H", "2i", 0.2076, 0.9898, 0.6338], ["H", "2i", 0.2404, 0.0115, 0.9879], ["H", "2i", 0.2906, 0.9796, 0.3618], ["H", "2i", 0.2441, 0.1597, 0.6559], ["H", "2i", 0.2442, 0.6003, 0.3271], ["H", "2i", 0.3468, 0.7544, 0.7879], ["H", "2i", 0.3656, 0.6807, 0.5235], ["H", "2i", 0.4089, 0.4102, 0.529], ["H", "2i", 0.4224, 1.0034, 0.5999], ["H", "2i", 0.4381, 0.2342, 0.2562], ["H", "2i", 0.4705, 1.0209, 0.8258], ["H", "2i", 0.4757, 0.5089, 0.2833], ["H", "2i", 0.4863, 0.217, 0.4998], ["H", "2i", 0.475, 0.2466, 0.7285], ["O", "2i", -0.004, 0.5547, 0.2241], ["O", "2i", 0.0902, 0.3036, 0.1419], ["O", "2i", 0.2285, 0.5641, 0.8028], ["Te", "2i", 0.2687, 0.6567, 0.0839], ["Te", "2i", 0.4334, 0.3008, 0.0111], ["S", "2i", 0.0387, 0.585, 0.7834], ["F", "2i", 0.0329, 0.8049, 0.6116], ["F", "2i", 0.0979, 0.5861, 0.5375], ["F", "2i", 0.1793, 0.2873, 0.4098]], "relaxed_in": "r²SCAN+rVV10", "before_relaxation": {"source": "a measured one from the Crystallography Open Database", "space_group": "P-1", "cell": {"a": 7.904, "b": 9.75, "c": 10.916, "alpha": 85.05, "beta": 88.27, "gamma": 68.73}, "sites": [["C", "2i", 0.0072, 0.3209, 0.3669], ["C", "2i", 0.2146, 0.031, 0.8959], ["C", "2i", 0.243, 0.8789, 0.3191], ["C", "2i", 0.319, 0.0212, 0.6775], ["C", "2i", 0.3706, 0.6097, 0.2721], ["C", "2i", 0.3725, 0.9653, 0.809], ["C", "2i", 0.4098, 0.7376, 0.3224], ["C", "2i", 0.4447, 0.7964, 0.8169], ["C", "2i", 0.479, 0.692, 0.4523], ["H", "2i", 0.1214, 0.9889, 0.8846], ["H", "2i", 0.1411, 0.858, 0.3584], ["H", "2i", 0.1628, 0.1383, 0.878], ["H", "2i", 0.212, 0.9173, 0.2335], ["H", "2i", 0.2244, 0.9867, 0.6525], ["H", "2i", 0.2583, 0.0079, 0.9811], ["H", "2i", 0.2691, 0.9524, 0.3633], ["H", "2i", 0.2729, 0.1295, 0.6702], ["H", "2i", 0.2794, 0.587, 0.3259], ["H", "2i", 0.3433, 0.7637, 0.8003], ["H", "2i", 0.3836, 0.6773, 0.5048], ["H", "2i", 0.4151, 0.4003, 0.5462], ["H", "2i", 0.4254, 0.984, 0.6243], ["H", "2i", 0.4636, 0.2375, 0.2485], ["H", "2i", 0.4737, 0.9972, 0.831], ["H", "2i", 0.4835, 0.5211, 0.2775], ["H", "2i", 0.4853, 0.2306, 0.5172], ["H", "2i", 0.4932, 0.2431, 0.7292], ["O", "2i", 0.0133, 0.5394, 0.222], ["O", "2i", 0.0994, 0.301, 0.1413], ["O", "2i", 0.2133, 0.5679, 0.81], ["Te", "2i", 0.2731, 0.6491, 0.0855], ["Te", "2i", 0.435, 0.3085, 0.0093], ["S", "2i", 0.0272, 0.5921, 0.7876], ["F", "2i", 0.0358, 0.7995, 0.6234], ["F", "2i", 0.0892, 0.5929, 0.552], ["F", "2i", 0.1806, 0.2785, 0.4001]]}}, "measured": ["Measured at 173 K: a = 7.904 Å, b = 9.750 Å, c = 10.916 Å, α = 85.05°, β = 88.27° and γ = 68.73° (Mueller et al., Dalton Transactions, 2008; COD 7004052). The relaxed volume is 5.4% smaller. In the measured cell, the relaxed fractional coordinates put every atom but H within 0.20 Å of its measured place, and every H within 0.37 Å. A measured place of H is often rough, above all where it was found with X-rays, which hardly see H and put it too near the atom that it is bonded to."], "notes_on_the_results": {"notes": ["DFT reaches this structure both by itself and after a learned potential has taken the relaxation's first steps. No distortion of lower symmetry was looked for, except any that an order of spins or orbitals brings, so the crystal may be unstable against one.", "Its volume ends 5% smaller than in the measured structure from which it began. The calculation leaves out thermal and zero-point expansion.", "The strongest bonds, judged by their lengths, form separate C₈H₁₈Te₂ and CF₃SO₃ groups, and the shortest contact between those is H–H at 2.30 Å. That joins two of one kind of part, and not parts of different kinds. Between atoms other than H it is F–F at 2.79 Å.", "The formation energy is relative to graphite, H₂ molecules, O₂ molecules, trigonal Te, orthorhombic S₈ and F₂ molecules.", "No moments survive from a start with parallel spins.", "The band gap is direct, at Γ.", "In our tests on crystals of molecules, so narrow a gap in r²SCAN+rVV10 was typically 25 to 40% narrower than HSE06's, which may itself be too narrow."]}, "run_times": {"relaxation_and_ground_state": ["The learned potential PET-MAD, first guess at the structure, which DFT may not use (72 atoms): 68 s on 4 vCPUs (AMD EPYC).", "r²SCAN+rVV10 single point, 3 runs (72 atoms): from 15 s (12 k-points) to 40 s (12 k-points, spin-polarised) on 16 vCPUs (Intel Xeon), summing to 90 s.", "r²SCAN+rVV10 relaxation, 5 runs (72 atoms): from 23 s (18 k-points, 2 steps) to 53 s (12 k-points, 13 steps) on 16 vCPUs (Intel Xeon), summing to 3.4 min.", "r²SCAN+rVV10 single point with band energies, 2 runs (72 atoms, 18 k-points): 32 s (bands at 17 k-points) and 35 s (bands at 64 k-points) on 16 vCPUs (Intel Xeon).", "r²SCAN+rVV10+SOC single point with band energies (72 atoms, 12 k-points, bands at 11 k-points): 42 s on 16 vCPUs (Intel Xeon).", "Together these used 1.9 vCPU-hours."]}}